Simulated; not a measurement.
{"formula": "AgScGeS3", "space_group": "Cmcm", "property": "orbital make-up of the electronic states", "method": {"name": "r²SCAN, with Löwdin's projections of the states", "program": "our DFT code", "known_error": "In our tests on 61 crystals, our DFT code and VASP agreed within 0.05 eV on a centre and 1 point on a share nine times in ten, but another choice of orbitals often changes a share by 10 to 60% of itself, and typically moves a centre by 0.1 eV, or by 0.3 for an early metal's d and 0.7 for a metal's p."}, "notes": ["Our DFT code projects the states on free atoms' orbitals, made orthogonal by Löwdin's method, and our own script averages over energy, so counts and shares are approximate.", "A shell's centre is the mean energy of the middle 80% of its filled states, over all its element's atoms, and its marks are the means around their 10% and 90% points. Its count includes its share of the bonds, so a formally empty shell has one too.", "Energies are from the valence-band top, and states are counted down to −12 eV, or −17 for Sc 3d, Ge 4s, Ge 4p and S 3p. A shell may have gaps between its marks, so its centre is a mean and needn't be a level. Weight in a distant band can pull a mark far out, and the centre too.", "The shares of the highest filled and the lowest empty state are means over any states that are degenerate with them. Those within 0.3 eV can differ, since a flatter band nearby can outweigh that state.", "The rest of the states lies in shells that aren't named, such as most elements' outer s, or in no orbital, as between the atoms. Most metals' empty p shells aren't projected on, so their neighbours' counts and shares take in part of that weight.", "The d shell of Sc is wide enough to take in part of the neighbours' states, so its weight in the filled states can be too high.", "The remaining notes are on the crystal's structure and ground state.", "r²SCAN puts Cu's and Ag's filled d levels too high, so such a compound's gap is typically 0.6 to 1.1 eV too narrow, and can close."], "values": {"filled_shells": {"Ag 4d": {"electrons_per_atom": 9.7, "centre_eV": -3.88, "lower_mark_eV": -4.8, "upper_mark_eV": -2.2}, "Sc 3d": {"electrons_per_atom": 1.6, "centre_eV": null, "lower_mark_eV": null, "upper_mark_eV": -1.1}, "Ge 4s": {"electrons_per_atom": 1.8, "centre_eV": -7.05, "lower_mark_eV": -11.6, "upper_mark_eV": -1.0}, "Ge 4p": {"electrons_per_atom": 2.0, "centre_eV": null, "lower_mark_eV": null, "upper_mark_eV": -1.5}, "S 3p": {"electrons_per_atom": 4.7, "centre_eV": -2.69, "lower_mark_eV": -5.3, "upper_mark_eV": -0.8}}, "shares_within_0.3_eV_of_the_valence_band_top_percent": {"S 3p": 59, "Ag 4d": 12, "Ge 4s": 12, "Ge 4p": 9, "Sc 3d": 4, "the rest": 4}, "shares_within_0.3_eV_of_the_conduction_band_bottom_percent": {"Ge 4p": 35, "S 3p": 20, "Sc 3d": 12, "Ge 4s": 7, "Ag 4d": 3, "the rest": 23}, "shares_of_the_highest_filled_state_percent": {"S 3p": 49, "Ag 4d": 18, "Ge 4p": 15, "Ge 4s": 12, "the rest": 6}, "shares_of_the_lowest_empty_state_percent": {"Ge 4p": 35, "S 3p": 18, "Sc 3d": 14, "Ge 4s": 5, "Ag 4d": 4, "the rest": 24}}, "structure": {"cell": {"a": 3.67, "b": 13.746, "c": 10.032}, "sites": [["Ag", "4c", 0, 0.3298, 0.25], ["Sc", "4a", 0, 0, 0], ["Ge", "4c", 0, 0.6663, 0.25], ["S", "4c", 0, 0.0488, 0.25], ["S", "8f", 0, 0.3707, 0.0165]], "relaxed_in": "r²SCAN", "starting_structure": "a calculated one from the Open Quantum Materials Database"}, "ground_state": {"method": "r²SCAN", "program": "our DFT code", "energy_above_hull_meV_per_atom": 94, "magnetic_order": "none"}, "notes_on_the_results": {"notes": ["Part of Sc 3d lies far down, among the s bands, which pull its lower mark down to −9.8 eV, and can pull its centre too, which comes out at −2.99 eV, so neither is given as a value.", "Part of Ge 4p lies far down, among the s bands, which pull its lower mark down to −12.3 eV, and can pull its centre too, which comes out at −4.50 eV, so neither is given as a value."]}, "run_times": {"this_property": ["Our DFT code, r²SCAN single point with density of states (12 atoms, 147 k-points, 1,536-point k-mesh for the density of states): 27 s on 16 vCPUs (AMD EPYC)."]}}